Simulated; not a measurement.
{"series": "Exchange of hydroxide, oxide or water for C₃H₇NO₂, to give M(IV) with 1 × L-alaninate, at a net charge of 0", "what_changes": "the element M", "about": "These values are gathered from the members' own records, and the series may have further members that aren't given here. A pair of members is compared in the methods that have both. The methods disagree on it if two put it in opposite orders, each by more than any stated margin, and it's otherwise too close to tell if one is within that margin. Signs are counted likewise. A percentage is null where the mean size is within the margin. Agreement between methods doesn't show that they're right.", "quantities": [{"quantity": "log₁₀ K of exchange, with 12 outer waters", "methods_and_checks": ["Single points in def2-TZVPD and SMD water, with any CCSD(T) in a local approximation (DLPNO) and near its basis limit, on B3LYP-D4's structures and vibrations of the lowest forms that a learned potential proposed, at 25 °C. Any CCSD(T) has ωB97M-V's outer waters. All methods share their arrangements, which scatter by about 6 kJ/mol a solute, so small differences between members may be chance. We found too few measured constants of this sort to check it. As a rough guide, this is the check of our binding constants. Against 553 binding constants that were measured, or follow from measured constants, ωB97M-V's values with 12 outer waters were 2.5 powers of ten off on average (50% of their mean size), with a mean error of +1.8.", {"for": ["Ti"], "about": "The local approximation can err more for a metal's oxo ions than for other species. On seven such reactions it was within 0.04 eV of canonical CCSD(T) for four, and off by 1.0, 2.2 and 2.3 powers of ten for the rest, the last being for HMnO₄'s pKa with no outer waters, which it puts at −2.0 against the canonical −4.3 (about 50% off)."}], "members": [{"member": "Ti", "note": "[Ti(OH)₄(H₂O)₂] + C₃H₇NO₂ ⇌ [Ti(C₃H₆NO₂)(OH)₃(H₂O)] + 2 H₂O.", "ωB97M-V": 5.6, "PBE0-D3(BJ)": 6.5, "r²SCAN-D4": 4.4, "CCSD(T)": 6.5}, {"member": "Zr", "note": "[Zr(OH)₄(H₂O)₂] + C₃H₇NO₂ ⇌ [Zr(C₃H₆NO₂)(OH)₃(H₂O)] + 2 H₂O.", "ωB97M-V": 2.3, "PBE0-D3(BJ)": 3.1, "r²SCAN-D4": 0.6, "CCSD(T)": 2.8}, {"member": "Hf", "note": "[Hf(OH)₄(H₂O)₂] + C₃H₇NO₂ ⇌ [Hf(C₃H₆NO₂)(OH)₃(H₂O)] + 2 H₂O.", "ωB97M-V": 1.4, "PBE0-D3(BJ)": 2.8, "r²SCAN-D4": 0.2, "CCSD(T)": 1.9}], "agreement": {"margin": 0.5, "all methods": {"on_each_member's_sign": {"agree": 2, "disagree": 0, "too_close_to_tell": 1}, "on_each_pair's_order": {"agree": 2, "disagree": 0, "too_close_to_tell": 1}}, "PBE0-D3(BJ) against ωB97M-V": {"on_each_member's_sign": {"agree": 3, "disagree": 0}, "on_each_pair's_order": {"agree": 2, "disagree": 0, "too_close_to_tell": 1}, "mean_difference": 1.03, "mean_absolute_difference_as_percent_of_the_mean_size": 33.3, "mean_absolute_difference_in_changes_between_members_as_percent_of_their_mean_size": 14.3}, "r²SCAN-D4 against ωB97M-V": {"on_each_member's_sign": {"agree": 2, "disagree": 0, "too_close_to_tell": 1}, "on_each_pair's_order": {"agree": 2, "disagree": 0, "too_close_to_tell": 1}, "mean_difference": -1.37, "mean_absolute_difference_as_percent_of_the_mean_size": 44.1, "mean_absolute_difference_in_changes_between_members_as_percent_of_their_mean_size": 11.9}, "CCSD(T) against ωB97M-V": {"on_each_member's_sign": {"agree": 3, "disagree": 0}, "on_each_pair's_order": {"agree": 3, "disagree": 0}, "mean_difference": 0.633, "mean_absolute_difference_as_percent_of_the_mean_size": 20.4, "mean_absolute_difference_in_changes_between_members_as_percent_of_their_mean_size": 9.5}}}, {"quantity": "log₁₀ K of exchange, with no outer waters", "methods_and_checks": ["Single points in def2-TZVPD and SMD water, with any CCSD(T) in a local approximation (DLPNO) and near its basis limit, on B3LYP-D4's structures and vibrations of the lowest forms that a learned potential proposed, at 25 °C. Each species' form was chosen by ωB97M-V, allowing for outer waters, and so needn't be its lowest without them, or in another method. We found too few measured constants of this sort to check it. As a rough guide, this is the check of our binding constants. Against 553 binding constants that were measured, or follow from measured constants, ωB97M-V's values with no outer waters were 9.3 powers of ten off on average (185% of their mean size), with a mean error of +9.3.", {"for": ["Ti"], "about": "The local approximation can err more for a metal's oxo ions than for other species. On seven such reactions it was within 0.04 eV of canonical CCSD(T) for four, and off by 1.0, 2.2 and 2.3 powers of ten for the rest, the last being for HMnO₄'s pKa with no outer waters, which it puts at −2.0 against the canonical −4.3 (about 50% off)."}], "members": [{"member": "Ti", "note": "[Ti(OH)₄(H₂O)₂] + C₃H₇NO₂ ⇌ [Ti(C₃H₆NO₂)(OH)₃(H₂O)] + 2 H₂O.", "ωB97M-V": 8.7, "PBE0-D3(BJ)": 9.0, "r²SCAN-D4": 7.4, "LC-ωPBE-D3(BJ)": 9.7, "CCSD(T)": 9.5}, {"member": "Zr", "note": "[Zr(OH)₄(H₂O)₂] + C₃H₇NO₂ ⇌ [Zr(C₃H₆NO₂)(OH)₃(H₂O)] + 2 H₂O.", "ωB97M-V": 6.6, "PBE0-D3(BJ)": 7.0, "r²SCAN-D4": 5.4, "LC-ωPBE-D3(BJ)": 7.6, "CCSD(T)": 7.1}, {"member": "Hf", "note": "[Hf(OH)₄(H₂O)₂] + C₃H₇NO₂ ⇌ [Hf(C₃H₆NO₂)(OH)₃(H₂O)] + 2 H₂O.", "ωB97M-V": 7.0, "PBE0-D3(BJ)": 7.2, "r²SCAN-D4": 5.5, "LC-ωPBE-D3(BJ)": 7.8, "CCSD(T)": 7.5}], "agreement": {"margin": 0.5, "all methods": {"on_each_member's_sign": {"agree": 3, "disagree": 0}, "on_each_pair's_order": {"agree": 2, "disagree": 0, "too_close_to_tell": 1}}, "PBE0-D3(BJ) against ωB97M-V": {"on_each_member's_sign": {"agree": 3, "disagree": 0}, "on_each_pair's_order": {"agree": 2, "disagree": 0, "too_close_to_tell": 1}, "mean_difference": 0.3, "mean_absolute_difference_as_percent_of_the_mean_size": 4.0, "mean_absolute_difference_in_changes_between_members_as_percent_of_their_mean_size": 9.5}, "r²SCAN-D4 against ωB97M-V": {"on_each_member's_sign": {"agree": 3, "disagree": 0}, "on_each_pair's_order": {"agree": 2, "disagree": 0, "too_close_to_tell": 1}, "mean_difference": -1.33, "mean_absolute_difference_as_percent_of_the_mean_size": 17.9, "mean_absolute_difference_in_changes_between_members_as_percent_of_their_mean_size": 14.3}, "LC-ωPBE-D3(BJ) against ωB97M-V": {"on_each_member's_sign": {"agree": 3, "disagree": 0}, "on_each_pair's_order": {"agree": 2, "disagree": 0, "too_close_to_tell": 1}, "mean_difference": 0.933, "mean_absolute_difference_as_percent_of_the_mean_size": 12.6, "mean_absolute_difference_in_changes_between_members_as_percent_of_their_mean_size": 9.5}, "CCSD(T) against ωB97M-V": {"on_each_member's_sign": {"agree": 3, "disagree": 0}, "on_each_pair's_order": {"agree": 2, "disagree": 0, "too_close_to_tell": 1}, "mean_difference": 0.6, "mean_absolute_difference_as_percent_of_the_mean_size": 8.1, "mean_absolute_difference_in_changes_between_members_as_percent_of_their_mean_size": 14.3}}}, {"quantity": "the product's shortest bond from the centre to that ligand, in Å", "methods_and_checks": ["B3LYP-D4 in C-PCM water, with no outer waters. Each species' form was chosen by ωB97M-V, allowing for outer waters, and so needn't be its lowest without them, or in another method."], "members": [{"member": "Ti", "note": "In [Ti(C₃H₆NO₂)(OH)₃(H₂O)].", "B3LYP-D4": 2.022}, {"member": "Zr", "note": "In [Zr(C₃H₆NO₂)(OH)₃(H₂O)].", "B3LYP-D4": 2.158}, {"member": "Hf", "note": "In [Hf(C₃H₆NO₂)(OH)₃(H₂O)].", "B3LYP-D4": 2.151}]}]}